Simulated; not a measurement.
{"material": "amorphous SiO₂/largely crystalline HfO₂ with an oxide layer of 50% Nd and 50% P", "family": "dipole layers between amorphous silica and largely crystalline hafnia", "design": {"dopant": "Nd", "codopant": "P", "share": 50}, "added_cations_1e14_per_cm2": {"Nd": 3.63, "P": 3.63}, "method": "Learned potentials made this structure. NEP89 quenched the two films, and PET-MAD relaxed them, and then, with every mass set to 25 u, melted the middle of the stack at 5000 K, held it at 3200 K for 4.5 ps, cooled it to 1400 K in 9 ps and then to 100 K, and relaxed it. r²SCAN in our DFT code at 500 eV (PAW, Γ point, dipole correction) then relaxed it for up to 12 steps, towards 0.12 eV/Å. Atoms tagged 0 stayed where the potentials put them, and those tagged 2 moved as one body. The undoped stacks' and crystalline oxides' values were calculated beforehand in our DFT code, with the same PAW files. A threshold shift is the vacuum step of a blank, which is the same stack with a layer of HfO₂, less this stack's. The learned potential is poor for open 4f shells, so it melted La in place of Nd, and only the DFT relaxation tells the two apart. There Nd is trivalent, with its 4f electrons held in the core, so their levels are left out of the gap. In trials with P alone, no chain of bonds joined the silica to the hafnia in 3 of 16 cells. The shift of such a cell is that of two separate faces with the oxide between them, and not of a bonded gate stack.", "check_against_measurements": "This method missed its check: for six elements, differences between mean shifts were 0.32 V off, where 0.25 was allowed and predicting no change gives 0.44. That supports a large change's direction, and not its size. The other quantities are unchecked. No measured shift was compared for Nd. No measured shift was compared for P.", "limits": "There is no silicon channel, gate metal or fixed charge, and the layer was put at the interface by hand. The potentials have no explicit long-range electrostatics. PET-MAD's energies favour large dipoles more than r²SCAN's do, so it probably exaggerates differences between layers. The slab's free faces can set its gap. The melt's height is fixed by an assumed volume for each oxide, which the added thickness mostly repeats.", "note": "This is one small glass. Its step scatters from glass to glass by 0.6 to 1.2 V, depending on the layer, so only the mean of many is a prediction. A state's shares are as our DFT code divides it among the atoms, and another division would give other shares.", "caution": "Some of these results are doubtful; see the notes after them.", "zero_of_the_shifts": "The blank only adds HfO₂ to HfO₂, which should shift nothing, yet its vacuum step lies 0.26 ± 0.05 V from that of the stack with no layer, for an unknown cause. So the zero of these shifts is unsure by about that much, and those from the blank were mostly more negative than the measured ones.", "threshold_shift_of_all_cells_V": {"mean": -0.519, "standard_error": 0.081, "cells": 128, "mean_from_the_stack_with_no_layer": -0.254}, "r2SCAN": {"vacuum_step_hafnia_less_silica_eV": -1.436, "slab_gap_eV": 4.556, "highest_filled_state_shares": {"Si": 0.01, "O": 0.96, "Hf": 0.01, "Nd": 0.01, "P": 0.02}, "lowest_empty_state_shares": {"Si": 0.0, "O": 0.41, "Hf": 0.59, "Nd": 0.01, "P": 0.0}, "threshold_shift_V": -0.19, "largest_force_left_eV_per_angstrom": 0.09, "dopants": {"Nd": {"effective_coordination_number": 5.42, "oxygen_bond_angstrom": 2.411, "share_of_its_oxygens_on_Si": 0.16, "share_of_its_oxygens_on_Hf": 0.47}, "P": {"effective_coordination_number": 3.85, "oxygen_bond_angstrom": 1.536, "share_of_its_oxygens_on_Si": 0.2, "share_of_its_oxygens_on_Hf": 0.27}}, "Si_O_Si_bridges": 45, "oxygens_on_one_Si": 6, "O_O_bonds": 0}, "structure_from_the_learned_potentials": {"cell_angstrom": [10.5, 10.5, 30.0], "elements": "Si Si O O Si O O Si O Si Si Si O O O O Si Si O O O O Si O O O O O Si O Si O O O O O Si O Si O Si O O O O O O O O O Si O Si Si Si Si O Si O O O O O Si Si O O O O O O Si O O O O O O Hf O O O O O Hf O O Hf O Hf O O Hf O O O Hf Hf O Hf Hf O O Hf O O O O Hf Hf O Hf Hf Hf O O O O Hf O O O O O O O Hf O Hf Hf O O Hf O O O O Hf Hf Hf O Hf O O Nd Nd P P O Nd O P O Nd P O O O O O O O O O O O O O", "tags": "100111101110010111010010101001011010100111000111111010001110000100111010112212212112222221111121121222211212222121211112221111112122212121211122111111111111111111111111", "positions_angstrom": [[7.097, 4.599, 13.121], [10.06, 7.42, 6.388], [2.42, 7.739, 7.527], [3.645, 8.01, 9.801], [1.117, 1.015, 15.104], [0.656, 3.451, 9.559], [6.196, 5.703, 10.072], [6.4, 3.985, 6.935], [5.424, 10.266, 10.614], [2.373, 1.47, 12.194], [8.143, 2.444, 11.558], [7.18, 6.887, 6.082], [9.618, 8.591, 7.44], [3.963, 1.151, 12.403], [2.889, 2.609, 8.451], [0.598, 9.402, 10.04], [0.492, 3.464, 11.17], [7.463, 4.782, 9.624], [6.654, 5.325, 5.992], [0.096, 4.955, 11.666], [2.307, 5.9, 5.731], [6.117, 7.909, 5.351], [5.004, 5.218, 11.077], [0.992, 3.598, 6.925], [4.102, 4.259, 10.13], [8.722, 7.001, 5.522], [9.654, 7.459, 11.114], [6.251, 1.048, 8.498], [8.091, 9.01, 7.805], [5.63, 4.529, 12.4], [3.432, 8.661, 8.377], [2.03, 0.764, 10.762], [1.601, 0.966, 13.544], [0.709, 1.144, 8.372], [7.447, 3.444, 10.511], [4.889, 4.062, 7.504], [9.332, 5.899, 11.302], [2.571, 5.163, 8.205], [4.986, 8.916, 5.976], [1.731, 7.529, 11.54], [1.528, 0.102, 9.367], [0.014, 9.035, 12.847], [0.806, 8.001, 5.484], [0.138, 6.085, 7.149], [6.625, 2.439, 6.354], [5.915, 9.855, 13.21], [7.622, 1.009, 11.015], [8.052, 5.617, 12.26], [9.764, 2.445, 11.531], [8.859, 5.532, 9.799], [3.31, 7.747, 11.338], [2.778, 10.134, 8.37], [0.405, 8.42, 11.328], [1.266, 2.675, 8.26], [3.678, 4.028, 8.571], [6.469, 0.862, 6.874], [4.182, 6.457, 11.745], [4.809, 10.264, 12.126], [6.958, 5.28, 14.58], [7.447, 4.266, 8.134], [7.717, 10.283, 6.818], [4.834, 8.659, 7.583], [3.55, 8.438, 5.29], [6.769, 0.242, 9.844], [1.484, 5.181, 6.979], [7.299, 7.582, 7.568], [1.846, 2.994, 11.949], [7.731, 9.532, 9.306], [7.691, 3.057, 13.02], [5.354, 0.035, 5.949], [3.723, 9.038, 12.198], [2.321, 7.546, 5.912], [0.33, 6.051, 18.959], [0.247, 2.646, 19.041], [3.79, 4.382, 24.659], [6.235, 7.876, 24.707], [7.956, 0.864, 21.034], [6.555, 6.124, 22.895], [7.672, 0.876, 23.175], [0.022, 7.991, 20.565], [3.834, 6.121, 22.699], [9.767, 6.778, 13.964], [5.256, 8.142, 20.268], [9.089, 9.624, 22.698], [7.673, 4.375, 23.181], [9.043, 7.876, 24.656], [3.789, 0.877, 24.65], [2.424, 7.873, 23.176], [6.23, 0.871, 24.7], [1.501, 4.329, 19.351], [5.229, 0.865, 20.788], [0.022, 4.386, 20.858], [9.27, 9.67, 20.522], [2.839, 4.358, 15.059], [9.037, 0.878, 24.651], [6.887, 0.824, 17.159], [1.583, 7.74, 19.236], [10.337, 6.124, 24.284], [2.782, 7.874, 21.033], [2.424, 4.375, 23.181], [5.088, 9.622, 24.278], [6.554, 2.626, 22.892], [1.309, 9.624, 22.897], [6.741, 4.343, 19.337], [5.427, 2.722, 18.938], [6.234, 4.371, 24.71], [0.244, 4.502, 15.744], [9.082, 2.629, 22.698], [5.086, 6.122, 24.286], [2.42, 0.876, 23.179], [3.833, 2.632, 22.7], [9.458, 6.122, 20.568], [7.675, 7.874, 23.18], [4.092, 2.658, 20.601], [1.305, 6.123, 22.89], [10.484, 0.866, 20.929], [6.767, 4.36, 17.23], [7.994, 7.786, 20.892], [9.384, 2.666, 20.614], [9.041, 4.382, 24.656], [3.837, 9.622, 22.694], [1.304, 2.624, 22.889], [2.679, 0.901, 21.087], [2.849, 6.138, 19.151], [2.718, 4.342, 21.016], [10.352, 10.066, 18.738], [1.357, 0.928, 19.461], [7.561, 7.715, 17.032], [10.336, 9.623, 24.286], [4.232, 6.22, 20.561], [0.985, 7.872, 24.706], [0.98, 0.876, 24.708], [5.086, 2.624, 24.285], [7.984, 2.611, 19.156], [0.984, 4.372, 24.707], [7.994, 4.403, 21.035], [3.793, 7.875, 24.649], [3.981, 9.696, 20.561], [10.335, 2.625, 24.283], [6.941, 7.644, 19.032], [8.181, 5.962, 18.977], [6.692, 1.025, 19.376], [6.56, 9.623, 22.887], [9.083, 6.126, 22.698], [8.545, 5.527, 16.384], [8.917, 9.963, 16.813], [1.646, 3.971, 15.917], [1.861, 8.725, 15.824], [5.606, 6.078, 18.975], [6.136, 8.131, 14.505], [2.882, 8.127, 14.952], [5.424, 0.276, 16.948], [4.588, 1.384, 16.336], [4.631, 3.655, 16.687], [9.852, 8.254, 14.053], [5.244, 4.403, 20.812], [1.643, 2.366, 15.858], [5.462, 9.508, 16.113], [7.715, 9.657, 19.1], [1.676, 8.113, 17.203], [2.748, 2.506, 19.13], [5.037, 10.412, 18.416], [2.482, 9.665, 19.209], [2.165, 4.271, 17.357], [8.515, 8.896, 14.466], [0.296, 8.611, 15.307], [1.952, 10.296, 15.934], [10.077, 0.808, 15.411]]}, "structure_after_r2SCAN": {"cell_angstrom": [10.5, 10.5, 30.0], "elements": "Si Si O O Si O O Si O Si Si Si O O O O Si Si O O O O Si O O O O O Si O Si O O O O O Si O Si O Si O O O O O O O O O Si O Si Si Si Si O Si O O O O O Si Si O O O O O O Si O O O O O O Hf O O O O O Hf O O Hf O Hf O O Hf O O O Hf Hf O Hf Hf O O Hf O O O O Hf Hf O Hf Hf Hf O O O O Hf O O O O O O O Hf O Hf Hf O O Hf O O O O Hf Hf Hf O Hf O O Nd Nd P P O Nd O P O Nd P O O O O O O O O O O O O O", "tags": "100111101110010111010010101001011010100111000111111010001110000100111010112212212112222221111121121222211212222121211112221111112122212121211122111111111111111111111111", "positions_angstrom": [[7.184, 4.7, 13.014], [10.06, 7.42, 6.388], [2.42, 7.739, 7.527], [3.714, 7.964, 9.759], [1.402, 1.088, 14.97], [0.655, 3.462, 9.542], [6.251, 5.73, 10.03], [6.4, 3.985, 6.935], [5.518, 10.232, 10.607], [2.548, 1.55, 12.085], [8.253, 2.491, 11.557], [7.18, 6.887, 6.082], [9.618, 8.591, 7.44], [4.127, 1.203, 12.313], [2.889, 2.609, 8.451], [0.683, 9.425, 10.023], [0.568, 3.482, 11.157], [7.539, 4.845, 9.589], [6.654, 5.325, 5.992], [0.136, 4.985, 11.596], [2.307, 5.9, 5.731], [6.117, 7.909, 5.351], [5.059, 5.255, 11.036], [0.992, 3.598, 6.925], [4.137, 4.289, 10.112], [8.722, 7.001, 5.522], [9.73, 7.515, 11.1], [6.251, 1.048, 8.498], [8.091, 9.01, 7.805], [5.724, 4.534, 12.321], [3.432, 8.661, 8.377], [2.122, 0.844, 10.688], [1.781, 1.015, 13.407], [0.709, 1.144, 8.372], [7.649, 3.53, 10.5], [4.889, 4.062, 7.504], [9.411, 5.95, 11.177], [2.571, 5.163, 8.205], [4.986, 8.916, 5.976], [1.81, 7.448, 11.441], [1.567, 0.136, 9.353], [0.253, 9.045, 12.782], [0.806, 8.001, 5.484], [0.138, 6.085, 7.149], [6.625, 2.439, 6.354], [5.947, 9.734, 13.182], [7.667, 1.088, 10.991], [8.125, 5.697, 12.124], [9.876, 2.441, 11.574], [8.921, 5.648, 9.668], [3.384, 7.763, 11.309], [2.778, 10.134, 8.37], [0.537, 8.405, 11.266], [1.266, 2.675, 8.26], [3.678, 4.028, 8.571], [6.469, 0.862, 6.874], [4.289, 6.502, 11.735], [4.881, 10.239, 12.111], [7.098, 5.512, 14.412], [7.447, 4.266, 8.134], [7.717, 10.283, 6.818], [4.834, 8.659, 7.583], [3.55, 8.438, 5.29], [6.823, 0.268, 9.842], [1.484, 5.181, 6.979], [7.299, 7.582, 7.568], [1.973, 3.069, 11.867], [7.793, 9.562, 9.304], [7.802, 3.162, 13.008], [5.354, 0.035, 5.949], [3.674, 9.142, 12.058], [2.321, 7.546, 5.912], [0.959, 6.08, 18.655], [0.894, 2.692, 18.693], [4.478, 4.421, 24.282], [6.923, 7.915, 24.329], [8.626, 0.907, 20.665], [7.243, 6.164, 22.517], [8.36, 0.916, 22.797], [0.646, 8.04, 20.202], [4.522, 6.16, 22.321], [9.752, 6.901, 13.965], [5.893, 8.165, 19.938], [9.777, 9.663, 22.32], [8.36, 4.415, 22.803], [9.731, 7.916, 24.278], [4.477, 0.916, 24.272], [3.112, 7.913, 22.799], [6.918, 0.911, 24.322], [2.113, 4.382, 19.023], [5.895, 0.908, 20.527], [0.655, 4.409, 20.514], [9.924, 9.713, 20.147], [3.262, 4.223, 14.71], [9.725, 0.918, 24.274], [7.238, 0.668, 16.802], [2.209, 7.747, 18.914], [11.025, 6.163, 23.906], [3.439, 7.908, 20.668], [3.112, 4.415, 22.803], [5.776, 9.661, 23.901], [7.242, 2.666, 22.515], [1.997, 9.664, 22.519], [7.341, 4.338, 18.924], [6.047, 2.677, 18.61], [6.922, 4.41, 24.333], [0.669, 4.522, 15.406], [9.77, 2.669, 22.321], [5.774, 6.162, 23.909], [3.108, 0.915, 22.802], [4.521, 2.671, 22.322], [10.062, 6.13, 20.18], [8.363, 7.913, 22.803], [4.721, 2.679, 20.234], [1.992, 6.163, 22.512], [11.159, 0.892, 20.55], [7.172, 4.308, 16.875], [8.632, 7.777, 20.507], [10.016, 2.688, 20.23], [9.729, 4.421, 24.279], [4.524, 9.661, 22.316], [1.991, 2.664, 22.512], [3.331, 0.979, 20.659], [3.492, 6.152, 18.793], [3.366, 4.356, 20.658], [10.901, 10.166, 18.358], [1.977, 0.962, 19.039], [8.044, 7.743, 16.658], [11.024, 9.663, 23.908], [4.877, 6.247, 20.197], [1.673, 7.911, 24.329], [1.668, 0.915, 24.33], [5.774, 2.664, 23.908], [8.604, 2.596, 18.765], [1.672, 4.411, 24.329], [8.641, 4.437, 20.632], [4.481, 7.914, 24.271], [4.61, 9.734, 20.177], [11.022, 2.664, 23.906], [7.537, 7.653, 18.691], [8.804, 5.957, 18.525], [7.287, 1.03, 19.073], [7.248, 9.662, 22.509], [9.771, 6.166, 22.32], [8.926, 5.526, 16.017], [9.314, 10.037, 16.581], [2.067, 3.987, 15.606], [2.107, 8.752, 15.544], [6.236, 6.111, 18.641], [6.641, 8.069, 14.467], [2.914, 8.151, 14.491], [5.764, 0.127, 16.751], [4.877, 1.215, 16.188], [4.916, 3.453, 16.554], [10.018, 8.368, 13.976], [5.882, 4.414, 20.419], [2.032, 2.38, 15.747], [5.639, 9.285, 16.074], [8.299, 9.676, 18.773], [2.127, 8.091, 16.903], [3.442, 2.601, 18.65], [5.542, 10.4, 18.286], [3.051, 9.679, 18.858], [2.625, 4.407, 16.999], [8.754, 9.166, 14.295], [0.463, 8.655, 15.239], [2.209, 10.309, 15.726], [10.365, 0.987, 15.288]]}, "notes_on_the_results": {"known_limit": "Where our DFT code holds a lanthanide's 4f shell in the core, it uses pslibrary's PAW files with an added f projector. That projector was set by agreement with VASP, so a repeat in VASP isn't wholly independent. "}, "run_times": ["melt and quench of 2 cells with the learned potential PET-MAD, 64 runs (168 atoms): 2,090 to 5,038 s each on 4 vCPUs (AMD EPYC, Intel Xeon).", "r²SCAN relaxation in our DFT code, 128 runs (168 atoms): 156 to 801 s each on 16 vCPUs (AMD EPYC, Intel Xeon).", "HSE06 single point in our DFT code, 4 runs (168 atoms): 459 to 855 s each on 16 vCPUs (AMD EPYC, Intel Xeon)."]}